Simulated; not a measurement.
{"formula": "Cs2HfBr4F2", "space_group": "I4/mmm", "property": "spin–orbit splittings at the band edges", "method": {"name": "r²SCAN with spin–orbit coupling", "program": "dft", "known_error": "In our tests on 11 semiconductors with no atom heavier than tellurium, r²SCAN's split-off energies were typically 5% under the measured ones (in Carrier and Wei, arXiv:cond-mat/0403409), while its gaps are usually too narrow, and its spin splittings have had only one test against measurement (Sakano et al., arXiv:1205.3005)."}, "notes": ["The bands, and so the gap, were made self-consistent with spin–orbit coupling, with no atom moved.", "The crystal has an inversion, which with time reversal keeps every level twofold, so no band's spins are split.", "Coordinates of k are in the reciprocal axes of the conventional cell.", "The remaining notes are on the crystal's structure and ground state.", "The gap of a halide in r²SCAN+rVV10 is typically 25 to 35% too narrow, by our tests."], "values": {"r²SCAN_gap_without_the_coupling_eV": 3.75, "r²SCAN_gap_with_the_coupling_eV": 3.72, "valence_top_at": "Γ", "conduction_bottom_at": "zone-boundary point k = (0, 0, 1)", "valence_spin_splitting_meV": 0, "valence_spin_splitting_coefficient_α_eV_Å": 0, "conduction_spin_splitting_meV": 0, "conduction_spin_splitting_coefficient_α_eV_Å": 0}, "structure": {"cell": {"a": 7.539, "c": 10.222}, "sites": [["Cs", "4d", 0, 0.5, 0.25], ["Hf", "2a", 0, 0, 0], ["Br", "8h", 0.2473, 0.2473, 0], ["F", "4e", 0, 0, 0.1916]], "relaxed_in": "r²SCAN+rVV10", "starting_structure": "a calculated one, made by putting other elements into a structure from the Materials Project or the Crystallography Open Database and relaxing it with the learned potential PET-OMat"}, "ground_state": {"method": "r²SCAN+rVV10", "program": "dft", "energy_above_hull_meV_per_atom": 68, "magnetic_order": "none"}, "notes_on_the_results": {"notes": ["Without the coupling, neither edge is a threefold level that lies clear of the other bands, so no split-off energy is given.", "The remaining notes are on the crystal's structure and ground state.", "The crystal's relaxation began in space group Fmmm with 9 atoms in the primitive cell, and ended within 0.03 Å of the higher symmetry of space group I4/mmm."]}, "run_times": {"this_property": ["r²SCAN single point, 2 runs (9 atoms): 4 s (3×3×3 k-mesh) and 6 s (5×5×5 k-mesh) on 4 vCPUs (AMD EPYC).", "r²SCAN single point with band energies, 2 runs (9 atoms, 3×3×3 k-mesh): 8 s (bands at 6 k-points) and 13 s (bands at 38 k-points) on 4 vCPUs (Intel Xeon).", "r²SCAN+SOC single point with band energies (9 atoms, 3×3×3 k-mesh, with a search for the band edges over many further k-points): 5 s on 16 vCPUs (Intel Xeon).", "Together these used 3.4 vCPU-minutes."]}}